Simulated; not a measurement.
{"formula": "Mg2Ni5AlB2", "space_group": "P4/mbm", "property": "electric field gradients and quadrupole couplings", "method": {"name": "r²SCAN", "program": "our DFT code", "known_error": "In our tests on 74 crystals, none a known magnet or with a U, 83 quadrupole couplings lay typically 10% from the measured ones, but small ones can be far off, and in four salts with nearly degenerate d orbitals Fe's Mössbauer splittings were mostly 1.6 to 3 times too large."}, "notes": ["The gradients are for atoms at rest. Vzz is the tensor's principal value of largest size. A coupling is the size of eQVzz/h, for the isotope's tabulated quadrupole moment Q (Stone, IAEA, INDC(NDS)-0833, 2021). A site's number counts its element's sites in the structure's order.", "The gradients are those of the magnetic state, whose order, uneven filling of the orbitals or slight distortion can give a site a gradient or an asymmetry that the structure's symmetry forbids. Where it makes a site's atoms differ, the largest is given. An NQR line leaves out the hyperfine field of that order, which would split it."], "caution": "Some of these results are doubtful; see the notes after them.", "structure": {"cell": {"a": 8.669, "c": 2.905}, "sites": [["Mg", "4g", 0.1772, 0.6772, 0], ["Ni", "2c", 0, 0.5, 0.5], ["Ni", "8j", 0.0688, 0.2236, 0.5], ["Al", "2a", 0, 0, 0], ["B", "4g", 0.3795, 0.8795, 0]], "relaxed_in": "r²SCAN", "starting_structure": "a calculated one from the Alexandria database"}, "values": {"sites": {"Mg": {"Vzz_1e21_V_per_m2": 0.39, "asymmetry": 0.76, "isotope": "25Mg", "quadrupole_coupling_size_MHz": 1.86, "highest_NQR_line_MHz": 0.511}, "Ni1": {"Vzz_1e21_V_per_m2": 3.09, "asymmetry": 0.72, "isotope": "61Ni", "quadrupole_coupling_size_MHz": 12.1, "highest_NQR_line_MHz": 6.55}, "Ni2": {"Vzz_1e21_V_per_m2": 1.29, "asymmetry": 0.45, "isotope": "61Ni", "quadrupole_coupling_size_MHz": 5.05, "highest_NQR_line_MHz": 2.61}, "Al": {"Vzz_1e21_V_per_m2": 0.47, "asymmetry": 0.0, "Vzz_axis": "along c", "isotope": "27Al", "quadrupole_coupling_size_MHz": 1.65, "highest_NQR_line_MHz": 0.495}, "B": {"Vzz_1e21_V_per_m2": -0.48, "asymmetry": 0.53, "isotope": "11B", "quadrupole_coupling_size_MHz": 0.474, "highest_NQR_line_MHz": 0.248}}}, "ground_state": {"method": "r²SCAN", "program": "our DFT code", "energy_above_hull_meV_per_atom": 9, "magnetic_order": "ferromagnetic", "kind_of_order_is_decided_in_this_method": false}, "notes_on_the_results": {"notes": ["By Löwdin's projections, Al's p orbital along the axis of Vzz holds 0.83 electrons, and the two across it 1.00 each on average. These counts move charge from anions to cations, so they compare only between sites with like neighbours, and to about 0.03 electron. In our tests an imbalance of under 0.2 electron followed the gradient poorly.", "The gradient at Ni1 and Ni2 is less sure than the known error says. In our repeats of gradients over 0.3 × 10²¹ V/m² that passed our other checks, our DFT code's and VASP's sizes differed by over a quarter at 17 of 48 sites of Ni and 12 of 44 of Ir, against 4% of all others.", "At Mg, Ni1, Ni2 and B, a coarser mesh of k-points may change the gradient by up to a quarter, or by 0.04 × 10²¹ V/m² where it is small.", "The remaining notes are on the crystal's structure and ground state.", "The magnetic order is undecided, since the lowest states are too close to rank with confidence. DFT often gives a metal weak moments that the real one lacks, so this one's may not be real."]}, "run_times": {"this_property": ["Our DFT code, r²SCAN single point with electric field gradients, 2 runs (20 atoms, spin-polarised): 67 s (384 k-points) and 1.9 min (864 k-points) on 16 vCPUs (AMD EPYC).", "Our DFT code, r²SCAN single point (20 atoms, 384 k-points, spin-polarised): 78 s on 16 vCPUs (AMD EPYC).", "Together these used 69 vCPU-minutes."]}}